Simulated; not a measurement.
{"formula": "Ce(HPO3)2", "space_group": "P-3m1", "property": "orbital make-up of the electronic states", "method": {"name": "r²SCAN+rVV10, with Löwdin's projections of the states", "program": "our DFT code", "known_error": "In our tests on 61 crystals, our DFT code and VASP agreed within 0.05 eV on a centre and 1 point on a share nine times in ten, but another choice of orbitals often changes a share by 10 to 60% of itself, and typically moves a centre by 0.1 eV, or by 0.3 for an early metal's d and 0.7 for a metal's p."}, "notes": ["Our DFT code projects the states on free atoms' orbitals, made orthogonal by Löwdin's method, and our own script averages over energy, so counts and shares are approximate.", "A shell's centre is the mean energy of the middle 80% of its filled states, over all its element's atoms, and its marks are the means around their 10% and 90% points. Its count includes its share of the bonds, so a formally empty shell has one too.", "What a shell has below the lowest energy that is counted, as in the 2s bands of N, O and F, is left out, so its count can be short.", "Energies are from the valence-band top, and states are counted down to −12 eV. A shell may have gaps between its marks, so its centre is a mean and needn't be a level. Weight in a distant band can pull a mark far out, and the centre too.", "The shares of the highest filled and the lowest empty state are means over any states that are degenerate with them. Those within 0.3 eV can differ, since a flatter band nearby can outweigh that state.", "The rest of the states lies in shells that aren't named, such as most elements' outer s, or in no orbital, as between the atoms. Most metals' empty p shells aren't projected on, so their neighbours' counts and shares take in part of that weight.", "The d shell of Ce is wide enough to take in part of the neighbours' states, so its weight in the filled states can be too high.", "These states are calculated without spin–orbit coupling, which would split Ce 4f.", "The remaining notes are on the crystal's structure and ground state.", "The gap in r²SCAN+rVV10 is typically 20 to 30% too narrow, by our tests."], "values": {"filled_shells": {"Ce 5d": {"electrons_per_atom": 1.4, "centre_eV": -3.52, "lower_mark_eV": -7.0, "upper_mark_eV": -1.3}, "Ce 4f": {"electrons_per_atom": 0.8, "centre_eV": -1.92, "lower_mark_eV": -4.4, "upper_mark_eV": -0.6}, "H 1s": {"electrons_per_atom": 1.0, "centre_eV": -3.69, "lower_mark_eV": -7.9, "upper_mark_eV": -1.0}, "P 3p": {"electrons_per_atom": 1.4, "centre_eV": -4.95, "lower_mark_eV": -6.8, "upper_mark_eV": -3.1}, "O 2p": {"electrons_per_atom": 4.9, "centre_eV": -2.38, "lower_mark_eV": -5.5, "upper_mark_eV": -0.6}}, "shares_within_0.3_eV_of_the_valence_band_top_percent": {"O 2p": 97, "Ce 4f": 2, "the rest": 1}, "shares_within_0.3_eV_of_the_conduction_band_bottom_percent": {"Ce 4f": 96, "O 2p": 3, "the rest": 1}, "shares_of_the_highest_filled_state_percent": {"O 2p": 100}, "shares_of_the_lowest_empty_state_percent": {"Ce 4f": 100}}, "structure": {"cell": {"a": 5.748, "c": 5.186}, "sites": [["Ce", "1a", 0, 0, 0], ["H", "2d", "1/3", "2/3", 0.4056], ["P", "2d", "1/3", "2/3", 0.6755], ["O", "6i", 0.1867, 0.8133, 0.7616]], "relaxed_in": "r²SCAN+rVV10", "starting_structure": "a measured one from the Crystallography Open Database"}, "ground_state": {"method": "r²SCAN+rVV10", "program": "our DFT code", "energy_above_hull_meV_per_atom": 120, "magnetic_order": "none"}, "notes_on_the_results": {"notes": ["The remaining notes are on the crystal's structure and ground state.", "Its volume ends 6% smaller and its cell's c ends 8% shorter than in the measured structure from which it began. The calculation leaves out thermal and zero-point expansion."]}, "run_times": {"this_property": ["Our DFT code, r²SCAN+rVV10 single point with density of states (11 atoms, 5×5×5 k-mesh, 11×11×11 k-mesh for the density of states): 8 s on 16 vCPUs (AMD EPYC)."]}}